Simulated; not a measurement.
{"formula": "NaZr2V3O12", "space_group": "R-3c", "property": "relaxed structure and formation energy", "method": {"name": "r²SCAN", "program": "dft", "known_error": "On oxides and halides in our tests, it missed measured formation enthalpies by 0.07 eV per atom and volumes by 1% on average. Its competing phases and elements may have used any of our builds. Put on one zero, their energies agreed within 0.13 meV per atom in nine of ten, but about one magnetic run in fifty ended in another state."}, "notes": ["A learned potential took the relaxation's first steps, and DFT finished it. No distortion of lower symmetry was looked for, except any that an order of spins or orbitals brings, so the crystal may be unstable against one.", "The hull is built from a list of measured and predicted phases of these elements, in the same method. Most of those were relaxed by a learned potential and then loosely by DFT, which in a few left the potential's cell as it was.", "In our tests the cohesive energies of 22 transition metals missed by 0.4 eV per atom on average, and a compound carries its elements' errors in proportion.", "A label such as O1 counts that element's sites, in the structure's order.", "Through its 6 O, Na shares faces with 2 Zr, and corners with 6 V. Through its 6 O, Zr shares a face with 1 Na, and corners with 6 V. Through its 4 O, V shares corners with 2 Na and 4 Zr.", "The formation energy is relative to bcc Na, ω-Zr (lower in r²SCAN than its usual form), bcc V and O₂ molecules.", "Our list of phases has no other structure of this formula, so none was compared.", "In a chromate or an alkali metal's vanadate, the gap in r²SCAN can be too wide, as four were by 15 to 23% in our tests."], "values": {"formation_energy_eV_per_atom": -2.937, "energy_above_hull_meV_per_atom": 0, "cohesive_energy_eV_per_atom": 6.3, "band_gap_eV": 3.32, "gap_is_direct": false, "least_direct_gap_eV": 3.47, "density_g_per_cm3": 3.14, "volume_Å3_per_atom": 16.17, "magnetic_order": "none", "dimensions_of_bonding": 3, "is_polar": false, "nearest_neighbours_Å": {"V–O": 1.7, "Zr–O": 2.07, "Na–O": 2.52}, "neighbours": {"Na": "6 O at 2.52 Å", "Zr": "6 O (3 at 2.07 and 3 at 2.10 Å) [ZrO₆ octahedron, angles 84 to 95°]", "V": "4 O (2 at 1.70 and 2 at 1.71 Å) [VO₄ tetrahedron]", "O1": "1 V at 1.70 Å and 1 Zr at 2.07 Å (V–O–Zr 158°)", "O2": "1 V at 1.71 Å, 1 Zr at 2.10 Å (V–O–Zr 140°) and 1 Na at 2.52 Å"}, "shortest_distances_of_other_pairs_Å": {"Na–Zr": 3.26, "Zr–V": 3.59, "Na–V": 3.85}, "lowest_mixture_of_other_formulas": [{"formula": "ZrV2O7", "space_group": "Pa-3", "share_of_atoms": 0.556, "formation_energy_eV_per_atom": -2.892, "structure_is_from": "the Materials Project"}, {"formula": "NaVO3", "space_group": "C2/c", "share_of_atoms": 0.278, "formation_energy_eV_per_atom": -2.502, "structure_is_from": "the Materials Project"}, {"formula": "ZrO2", "space_group": "P2_1/c", "share_of_atoms": 0.167, "formation_energy_eV_per_atom": -3.742, "structure_is_from": "the Materials Project"}], "energy_above_that_mixture_meV_per_atom": -12}, "structure": {"cell": {"a": 9.334, "c": 23.15}, "sites": [["Na", "6b", 0, 0, 0], ["Zr", "12c", 0, 0, 0.141], ["V", "18e", 0.2901, 0, 0.25], ["O", "36f", 0.0049, 0.1873, 0.19], ["O", "36f", 0.0225, 0.1838, 0.9169]], "relaxed_in": "r²SCAN", "before_relaxation": {"source": "a guess, made by putting other elements into another crystal's structure, and relaxing or resizing it with learned potentials", "space_group": "R-3c", "cell": {"a": 9.365, "c": 23.26}, "sites": [["Na", "6b", 0, 0, 0], ["Zr", "12c", 0, 0, 0.1412], ["V", "18e", 0.2903, 0, 0.25], ["O", "36f", 0.0091, 0.1893, 0.1899], ["O", "36f", 0.0217, 0.183, 0.9161]]}}, "notes_on_the_results": {"notes": ["The relaxed crystal is itself among the listed phases, one built by analogy with a form of NaZr₂As₃O₁₂.", "No moments survive from a start with parallel spins.", "The band gap is indirect, from Γ to a point near k = (0.45, 0, 0.67). The least direct gap lies at a point near k = (0.16, 0.01, 0.26). Here k is in the reciprocal axes of the conventional cell."]}, "run_times": {"relaxation_and_ground_state": ["The learned potential PET-OMat, first guess at the structure, which DFT may not use (36 atoms): 12 s on 4 vCPUs (AMD EPYC).", "r²SCAN single point (36 atoms, 16 k-points, spin-polarised): 22 s on 4 vCPUs (Intel Xeon).", "r²SCAN single point (36 atoms, 4×4×4 k-mesh): 18 s on 16 vCPUs (Intel Xeon).", "r²SCAN relaxation (36 atoms, 16 k-points, 8 steps): 17 s on 16 vCPUs (Intel Xeon).", "r²SCAN single point with band energies, 4 runs (36 atoms, 16 k-points): from 12 s (bands at 31 k-points) to 44 s (bands at 19 k-points) on 16 vCPUs (Intel Xeon), summing to 84 s.", "Together these used 34 vCPU-minutes."]}}